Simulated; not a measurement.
{"formula": "KClO4", "space_group": "Pnma", "property": "phonon spectrum", "method": {"name": "harmonic phonons by finite displacements in r²SCAN", "program": "The DFT code for the forces and phonopy 4.13 for the interpolation, with our own scripts for the force constants and sums", "known_error": "In our tests of r²SCAN on insulators without moments, the highest optical frequency at Γ, without any longitudinal shift, was typically 1.3% from the measured one (91 crystals) and the entropy at 298 K 1.2% (62), with nine in ten within about 6 and 4%, but one soft polar mode was 30% too low."}, "notes": ["The force constants are from frozen waves at 8 distinct wavevectors, on a superlattice that is at least 11 Å across.", "The LO–TO splitting is from Born charges and ε∞ found by perturbation theory with r²SCAN.", "The optical frequencies at Γ are without the shift of the longitudinal modes.", "The sums over the modes are given whether or not the crystal survives to each temperature, and leave out anharmonicity and thermal expansion.", "An instability between the calculated wavevectors could be missed, as could a weak one to a uniform strain.", "The Debye temperature is that of a Debye spectrum with the same mean frequency, and can lie far from the usual one, which rests on the sound waves.", "The dispersion's lines are in the reciprocal axes of the conventional cell, and run from Γ up to the wave that doubles the primitive cell. A point with * is interpolated, which is least sure for the lowest branches, and can make a real mode imaginary. At ζ = 0 the longitudinal modes have their shift for that direction.", "Wavevectors q are in the reciprocal axes of the conventional cell.", "The remaining notes are on the crystal's structure and ground state.", "The gap in r²SCAN is typically 20 to 30% too narrow, by our tests."], "caution": "The crystal's structure or ground state is in some doubt; see the notes after the results.", "values": {"has_imaginary_modes": false, "highest_frequency_cm-1": 1204, "optical_frequencies_at_gamma_cm-1": [50, 54, 61, 62, 63, 63, 72, 74, 76, 80, 82, 91, 92, 96, 97, 103, 104, 110, 113, 114, 120, 121, 122, 122, 127, 128, 129, 129, 134, 139, 147, 148, 153, 456, 458, 458, 459, 459, 460, 463, 465, 612, 614, 618, 618, 618, 619, 619, 624, 626, 628, 635, 636, 948, 949, 949, 950, 1078, 1078, 1095, 1097, 1100, 1105, 1115, 1134, 1139, 1140, 1160, 1194], "highest_longitudinal_frequency_at_gamma_cm-1": 1204, "frequencies_at_zone_boundary_cm-1": {"q = (0, 0, 1/2)": [32, 32, 44, 44, 62, 62, 67, 67, 67, 67, 80, 80, 87, 87, 98, 98, 101, 101, 103, 103, 104, 104, 107, 107, 127, 127, 128, 128, 131, 131, 137, 137, 143, 143, 151, 151, 456, 456, 458, 458, 462, 462, 462, 462, 614, 614, 618, 618, 619, 619, 625, 625, 627, 627, 635, 635, 949, 949, 949, 949, 1081, 1081, 1094, 1094, 1107, 1107, 1134, 1134, 1159, 1159, 1180, 1180], "q = (1/2, 0, 0)": [37, 37, 40, 40, 58, 58, 61, 61, 72, 72, 76, 76, 81, 81, 89, 89, 91, 91, 102, 102, 104, 104, 117, 117, 124, 124, 125, 125, 126, 126, 133, 133, 142, 142, 174, 174, 457, 457, 458, 458, 461, 461, 462, 462, 613, 613, 618, 618, 619, 619, 622, 622, 632, 632, 636, 636, 949, 949, 950, 950, 1078, 1078, 1096, 1096, 1104, 1104, 1124, 1124, 1148, 1148, 1201, 1201], "q = (1/2, 0, 1/2)": [41, 41, 52, 52, 52, 52, 67, 67, 76, 76, 81, 81, 84, 84, 87, 87, 98, 98, 107, 107, 108, 108, 109, 109, 124, 124, 127, 127, 127, 127, 133, 133, 151, 151, 151, 151, 457, 457, 458, 458, 461, 461, 461, 461, 614, 614, 618, 618, 620, 620, 621, 621, 633, 633, 634, 634, 949, 949, 949, 949, 1081, 1081, 1094, 1094, 1112, 1112, 1127, 1127, 1150, 1150, 1189, 1189], "q = (0, 1/2, 1/2)": [44, 44, 56, 56, 63, 63, 74, 74, 77, 77, 84, 84, 85, 85, 93, 93, 94, 94, 104, 104, 106, 106, 111, 111, 119, 119, 122, 122, 141, 141, 141, 141, 143, 143, 148, 148, 456, 456, 459, 459, 460, 460, 464, 464, 615, 615, 615, 615, 620, 620, 625, 625, 627, 627, 634, 634, 949, 949, 949, 949, 1090, 1090, 1092, 1092, 1108, 1108, 1141, 1141, 1151, 1151, 1170, 1170], "q = (0, 1/2, 0)": [44, 44, 53, 53, 60, 60, 66, 66, 72, 72, 76, 76, 85, 85, 87, 87, 98, 98, 105, 105, 106, 106, 118, 118, 122, 122, 127, 127, 134, 134, 139, 139, 144, 144, 146, 146, 456, 456, 458, 458, 461, 461, 465, 465, 616, 616, 617, 617, 622, 622, 622, 622, 627, 627, 634, 634, 949, 949, 949, 949, 1095, 1095, 1100, 1100, 1122, 1122, 1129, 1129, 1142, 1142, 1168, 1168], "q = (1/2, 1/2, 0)": [48, 48, 48, 48, 59, 59, 59, 59, 73, 73, 73, 73, 94, 94, 94, 94, 102, 102, 102, 102, 112, 112, 112, 112, 125, 125, 125, 125, 134, 134, 134, 134, 145, 145, 145, 145, 457, 457, 457, 457, 463, 463, 463, 463, 616, 616, 616, 616, 621, 621, 621, 621, 631, 631, 631, 631, 949, 949, 949, 949, 1101, 1101, 1101, 1101, 1119, 1119, 1119, 1119, 1159, 1159, 1159, 1159], "q = (1/2, 1/2, 1/2)": [61, 61, 61, 61, 66, 66, 66, 66, 77, 77, 77, 77, 86, 86, 86, 86, 99, 99, 99, 99, 109, 109, 109, 109, 123, 123, 123, 123, 139, 139, 139, 139, 145, 145, 145, 145, 458, 458, 458, 458, 462, 462, 462, 462, 615, 615, 615, 615, 623, 623, 623, 623, 631, 631, 631, 631, 949, 949, 949, 949, 1089, 1089, 1089, 1089, 1129, 1129, 1129, 1129, 1159, 1159, 1159, 1159]}, "dispersion_cm-1": {"(ζ, 0, 0)": {"ζ = 0": [0, 0, 0, 50, 54, 62, 63, 63, 68, 72, 74, 76, 82, 82, 91, 92, 96, 97, 103, 104, 110, 113, 114, 120, 121, 122, 122, 127, 128, 129, 129, 134, 139, 147, 153, 184, 456, 458, 458, 459, 459, 460, 463, 465, 612, 614, 618, 618, 619, 619, 619, 624, 628, 635, 636, 636, 948, 949, 949, 950, 1078, 1078, 1095, 1097, 1100, 1105, 1115, 1134, 1139, 1160, 1194, 1204], "ζ = 1/4*": [20, 20, 33, 47, 54, 57, 61, 66, 68, 72, 73, 75, 82, 87, 91, 94, 94, 94, 99, 100, 110, 111, 115, 118, 120, 122, 123, 126, 127, 130, 133, 134, 136, 146, 162, 181, 456, 457, 458, 459, 460, 460, 462, 464, 612, 613, 618, 619, 619, 619, 619, 624, 630, 634, 636, 636, 948, 949, 950, 950, 1078, 1078, 1095, 1097, 1102, 1105, 1116, 1134, 1138, 1156, 1197, 1203], "ζ = 1/2": [37, 37, 40, 40, 58, 58, 61, 61, 72, 72, 76, 76, 81, 81, 89, 89, 91, 91, 102, 102, 104, 104, 117, 117, 124, 124, 125, 125, 126, 126, 133, 133, 142, 142, 174, 174, 457, 457, 458, 458, 461, 461, 462, 462, 613, 613, 618, 618, 619, 619, 622, 622, 632, 632, 636, 636, 949, 949, 950, 950, 1078, 1078, 1096, 1096, 1104, 1104, 1124, 1124, 1148, 1148, 1201, 1201]}, "(0, ζ, 0)": {"ζ = 0": [0, 0, 0, 50, 54, 61, 62, 63, 72, 74, 76, 80, 82, 82, 91, 92, 96, 97, 103, 104, 110, 113, 114, 120, 122, 122, 124, 127, 128, 129, 129, 139, 147, 148, 153, 166, 456, 458, 458, 459, 459, 460, 463, 465, 612, 618, 618, 619, 619, 619, 622, 624, 626, 628, 635, 636, 948, 949, 949, 950, 1078, 1095, 1097, 1100, 1105, 1115, 1134, 1139, 1140, 1152, 1160, 1194], "ζ = 1/4*": [25, 33, 49, 56, 57, 57, 58, 58, 73, 76, 76, 79, 86, 86, 92, 92, 96, 99, 101, 107, 108, 108, 108, 118, 121, 123, 125, 128, 128, 132, 136, 140, 145, 148, 149, 157, 455, 457, 458, 458, 460, 463, 463, 464, 613, 617, 618, 618, 619, 620, 622, 624, 626, 628, 634, 635, 948, 949, 949, 949, 1085, 1097, 1098, 1101, 1108, 1123, 1130, 1137, 1138, 1151, 1157, 1185], "ζ = 1/2": [44, 44, 53, 53, 60, 60, 66, 66, 72, 72, 76, 76, 85, 85, 87, 87, 98, 98, 105, 105, 106, 106, 118, 118, 122, 122, 127, 127, 134, 134, 139, 139, 144, 144, 146, 146, 456, 456, 458, 458, 461, 461, 465, 465, 616, 616, 617, 617, 622, 622, 622, 622, 627, 627, 634, 634, 949, 949, 949, 949, 1095, 1095, 1100, 1100, 1122, 1122, 1129, 1129, 1142, 1142, 1168, 1168]}, "(0, 0, ζ)": {"ζ = 0": [0, 0, 0, 50, 54, 61, 62, 63, 63, 72, 74, 76, 80, 88, 91, 92, 96, 97, 103, 104, 113, 114, 119, 120, 121, 122, 122, 127, 128, 129, 131, 134, 147, 148, 153, 170, 456, 458, 458, 459, 459, 460, 463, 465, 612, 614, 618, 618, 619, 619, 624, 626, 627, 628, 635, 636, 948, 949, 950, 950, 1078, 1078, 1095, 1097, 1100, 1115, 1134, 1139, 1140, 1160, 1168, 1199], "ζ = 1/4*": [17, 24, 44, 45, 56, 57, 59, 65, 66, 69, 78, 83, 84, 87, 90, 96, 97, 98, 103, 104, 110, 111, 114, 116, 121, 123, 126, 127, 129, 129, 133, 134, 145, 147, 151, 163, 455, 457, 458, 459, 460, 461, 462, 464, 613, 614, 618, 618, 619, 619, 624, 626, 627, 628, 635, 636, 949, 949, 949, 950, 1079, 1080, 1094, 1096, 1102, 1112, 1134, 1136, 1148, 1166, 1166, 1193], "ζ = 1/2": [32, 32, 44, 44, 62, 62, 67, 67, 67, 67, 80, 80, 87, 87, 98, 98, 101, 101, 103, 103, 104, 104, 107, 107, 127, 127, 128, 128, 131, 131, 137, 137, 143, 143, 151, 151, 456, 456, 458, 458, 462, 462, 462, 462, 614, 614, 618, 618, 619, 619, 625, 625, 627, 627, 635, 635, 949, 949, 949, 949, 1081, 1081, 1094, 1094, 1107, 1107, 1134, 1134, 1159, 1159, 1180, 1180]}}, "density_of_states": {"bin_width_cm-1": 100, "percent_of_modes": [25, 25, 0, 0, 11, 0, 17, 0, 0, 6, 5, 12, 0]}, "mean_frequency_cm-1": 445, "mean_frequency_by_element_cm-1": {"K": 110, "Cl": 651, "O": 477}, "debye_temperature_of_the_mean_frequency_K": 853, "widest_gap_cm-1": 312, "branch_groups": [{"branches": 36, "range_cm-1": [0, 184], "kinetic_energy_percent": {"O": 55, "K": 33, "Cl": 12}}, {"branches": 8, "range_cm-1": [455, 465], "kinetic_energy_percent": {"O": 100}}, {"branches": 12, "range_cm-1": [612, 636], "kinetic_energy_percent": {"O": 80, "Cl": 20}}, {"branches": 4, "range_cm-1": [948, 950], "kinetic_energy_percent": {"O": 100}}, {"branches": 12, "range_cm-1": [1078, 1204], "kinetic_energy_percent": {"O": 56, "Cl": 44}}], "zero_point_energy_meV_per_atom": 82.7, "vibrational_free_energy_meV_per_atom": {"50 K": 82, "100 K": 78, "200 K": 63, "298 K": 41, "600 K": -60, "1000 K": -245}, "vibrational_entropy_J_per_K_mol_atoms": {"50 K": 3.9, "100 K": 10.1, "200 K": 18.6, "298 K": 24.8, "600 K": 38.4, "1000 K": 50.0}, "isochoric_heat_capacity_J_per_K_mol_atoms": {"50 K": 6.8, "100 K": 10.7, "200 K": 14.2, "298 K": 17.0, "600 K": 21.6, "1000 K": 23.6}, "isochoric_specific_heat_at_298_K_J_per_g_K": 0.736, "mean_on_site_force_constant_N_per_m": {"K": 32, "Cl": 1334, "O": 348}, "rms_displacement_along_one_axis_at_298_K_Å": {"K": 0.169, "Cl": 0.141, "O": 0.188}, "rms_displacement_along_one_axis_at_0_K_Å": {"K": 0.068, "Cl": 0.052, "O": 0.079}, "rms_displacement_by_axis_at_298_K_Å": {"K": {"a": 0.151, "b": 0.192, "c": 0.162}, "Cl": {"a": 0.139, "b": 0.152, "c": 0.132}, "O": {"a": 0.187, "b": 0.195, "c": 0.181}}}, "measured": ["The measured heat capacity is 18.73 J/(K·mol of atoms), at 298 K (quoted by the CRC Handbook of Chemistry and Physics, 2000).", "The measured standard entropy is 25.17 J/(K·mol of atoms), at 298 K (quoted by the CRC Handbook of Chemistry and Physics, 2000).", "A measured heat capacity is at constant pressure, and so tends to lie above one at constant volume. It also includes any share of the spins and of the conduction electrons.", "A measured entropy includes any share of the spins and of the conduction electrons, and what expansion adds, which a value at a fixed volume leaves out.", "Measured: heat capacity 112.5 J/(mol K).", "Measured: heat capacity 110 J/(mol K) (298 K).", "Measured: heat capacity 26.3 cal/(mol K) (287 to 318 K).", "Measured: standard entropy 151 J/(mol K) (rhomb, 298 K).", "Measured: standard entropy 151 J/(mol K) (298.15 K, evaluated compilation)."], "structure": {"cell": {"a": 8.788, "b": 5.636, "c": 7.238}, "sites": [["K", "4c", 0.1807, 0.25, 0.1593], ["Cl", "4c", 0.0701, 0.25, 0.6874], ["O", "4c", 0.1951, 0.25, 0.5571], ["O", "4c", 0.4264, 0.25, 0.9084], ["O", "8d", 0.0809, 0.0406, 0.8041]], "relaxed_in": "r²SCAN", "starting_structure": "a measured one from the Crystallography Open Database"}, "ground_state": {"method": "r²SCAN", "program": "dft", "energy_above_hull_meV_per_atom": 28, "magnetic_order": "none"}, "notes_on_the_results": {"notes": ["The zone's boundary is listed only where a wave doubles the cell. The softest mode there has 50% of its kinetic energy on O, 29% on K and 21% on Cl, and moves the atoms mostly along b. O moves furthest.", "The remaining notes are on the crystal's structure and ground state.", "Only estimates put some other structures of this formula higher, so one may still be lower. They rest partly on a stored DFT result in the DFT code's r²SCAN+rVV10, shifted by a fit to the scale of the DFT code's r²SCAN, and partly on structures that a learned potential relaxed, and DFT didn't."]}, "run_times": {"this_property": ["r²SCAN single point, 23 runs (24 atoms, 32 k-points): 18 to 26 s each on 4 vCPUs (AMD EPYC), summing to 8.7 min.", "r²SCAN single point, 71 runs (48 atoms, 16 k-points): 10 to 23 s each on 16 vCPUs (AMD EPYC), summing to 18 min.", "r²SCAN DFPT permittivity and Born charges with their ground state (24 atoms, 24 k-points, further k-points of its own for the field's response): 35 s on 4 vCPUs (Intel Xeon 6975P-C).", "phonopy, phonon spectrum and thermal properties from given force constants (24 atoms): 5 s on 4 vCPUs (AMD EPYC).", "phonopy, phonon density of states from given force constants (24 atoms): 2 s on 4 vCPUs (AMD EPYC).", "phonopy, phonon dispersion from given force constants (24 atoms): 2 s on 4 vCPUs (AMD EPYC).", "Together these used 5.5 vCPU-hours."]}}